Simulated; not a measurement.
{"formula": "RaFe2Se3", "space_group": "Pm", "property": "electric field gradients and quadrupole couplings", "method": {"name": "r²SCAN+rVV10", "program": "dft", "known_error": "In our tests on 74 crystals, none a known magnet or with a U, 83 quadrupole couplings lay typically 10% from the measured ones, but small ones can be far off, and in four salts with nearly degenerate d orbitals Fe's Mössbauer splittings were mostly 1.6 to 3 times too large."}, "notes": ["The gradients are for atoms at rest. Vzz is the tensor's principal value of largest size. A site's number counts its element's sites in the structure's order.", "We haven't compared a gradient at Ra1 and Ra2 with measurement, so the known error doesn't cover it.", "The gradients are those of the magnetic state, whose order, uneven filling of the orbitals or slight distortion can give a site a gradient or an asymmetry that the structure's symmetry forbids. Where it makes a site's atoms differ, the largest is given.", "The values leave out spin–orbit coupling.", "The remaining notes are on the crystal's structure and ground state.", "The crystal's structure is within 0.1 Å of space group Amm2.", "Nearly all the compounds of Ra from which the hull is built are copies of like elements' compounds, so a missing competing phase is likelier than usual.", "r²SCAN's large moments can open a gap in a chalcogenide or pnictide of Fe, Co or Ni that is really a metal, as FeSe is, though a real gap may also be over twice as wide.", "r²SCAN+rVV10 can choose the wrong magnetic order, or give one to a crystal that really has none."], "structure": {"cell": {"a": 7.597, "b": 5.484, "c": 7.608, "beta": 105.38}, "sites": [["Ra", "1a", 0, 0, 0], ["Ra", "1b", 0.366, 0.5, 0.633], ["Fe", "2c", 0.5401, 0.2351, 0.1758], ["Fe", "2c", 0.8215, 0.2349, 0.459], ["Se", "1a", 0.0925, 0, 0.4866], ["Se", "1a", 0.5158, 0, 0.9057], ["Se", "1a", 0.5408, 0, 0.4548], ["Se", "1b", 0.2794, 0.5, 0.144], ["Se", "1b", 0.8032, 0.5, 0.1967], ["Se", "1b", 0.8522, 0.5, 0.719]], "relaxed_in": "r²SCAN+rVV10", "starting_structure": "a calculated one, made by putting other elements into a structure from the Materials Project or the Crystallography Open Database, with its cell estimated from like compounds, by learned potentials and a fit to DFT's volumes"}, "values": {"sites": {"Ra1": {"Vzz_1e21_V_per_m2": 11.1, "asymmetry": 0.4}, "Ra2": {"Vzz_1e21_V_per_m2": -13.0, "asymmetry": 0.71}, "Fe1": {"Vzz_1e21_V_per_m2": 5.26, "asymmetry": 0.79, "Vzz_axis": "at 75° to its shortest bond (to Se)"}, "Fe2": {"Vzz_1e21_V_per_m2": 5.29, "asymmetry": 0.77, "Vzz_axis": "at 75° to its shortest bond (to Se)"}, "Se1": {"Vzz_1e21_V_per_m2": 4.31, "asymmetry": 0.4}, "Se2": {"Vzz_1e21_V_per_m2": 3.86, "asymmetry": 0.38}, "Se3": {"Vzz_1e21_V_per_m2": 3.61, "asymmetry": 0.26}, "Se4": {"Vzz_1e21_V_per_m2": -6.67, "asymmetry": 0.32}, "Se5": {"Vzz_1e21_V_per_m2": 3.8, "asymmetry": 0.33}, "Se6": {"Vzz_1e21_V_per_m2": -6.81, "asymmetry": 0.3}}}, "ground_state": {"method": "r²SCAN+rVV10", "program": "dft", "energy_above_hull_meV_per_atom": 0, "magnetic_order": "antiferromagnetic"}, "notes_on_the_results": {"notes": ["By Löwdin's projections, Fe1's d orbitals hold 6.56 electrons, and dxy + dx²−y² − (dxz + dyz)/2 − dz² is +0.19, with z along the axis of Vzz; Fe2's d orbitals hold 6.56 electrons, and dxy + dx²−y² − (dxz + dyz)/2 − dz² is +0.19, with z along the axis of Vzz. These counts move charge from anions to cations, so they compare only between sites with like neighbours, and to about 0.03 electron. A positive imbalance makes Vzz more positive, but uneven p orbitals, which aren't counted, often outweigh it.", "The remaining notes are on the crystal's structure and ground state.", "The crystal's relaxation began in space group Cmcm with 12 atoms in the primitive cell, and didn't keep that symmetry."]}, "run_times": {"this_property": ["r²SCAN+rVV10 single point with electric field gradients (24 atoms, 64 k-points, spin-polarised): 3.2 min on 16 vCPUs (Intel Xeon).", "r²SCAN+rVV10 single point (24 atoms, 64 k-points, spin-polarised): 2.8 min on 16 vCPUs (Intel Xeon).", "Together these used 96 vCPU-minutes."]}}